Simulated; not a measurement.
{"formula": "Ti3InN", "space_group": "C2/m", "property": "Bader charges", "method": {"name": "r²SCAN, with Bader's analysis of the density", "program": "our DFT code", "known_error": "In our tests on over 100 crystals, our DFT code's and VASP's mean charges of an element differed by 0.01 e in the median, and by about 0.3 e at most, in perchlorates, where our DFT code's match a calculation with all the electrons."}, "notes": ["Sites are numbered by element in the order of the structure's list, and are given only where an element's atoms differ by 0.05 e or more.", "A Bader charge is not an oxidation state: in a salt it's usually smaller, and in an alloy it also counts how the atoms share the space.", "Our own script averages the atoms' charges, and gives any maximum of the density on a bond between two like atoms of a non-metal or metalloid to those atoms.", "Electrons between the atoms, as in an electride, count as an atom's unless the density has a maximum there."], "caution": "The crystal's structure or ground state is in some doubt; see the notes after the results.", "values": {"mean_charges_e": {"Ti": 1.02, "In": -1.05, "N": -2.0}, "charges_of_unlike_sites_e": {"Ti1": 1.13, "Ti2": 0.86, "Ti3": 1.06}, "mean_basin_volumes_Å3": {"Ti": 12.7, "In": 25.2, "N": 11.7}}, "structure": {"cell": {"a": 9.877, "b": 4.147, "c": 8.098, "beta": 115.19}, "sites": [["Ti", "4i", 0.1107, 0, 0.1826], ["Ti", "4i", 0.1327, 0, 0.6836], ["Ti", "4i", 0.3536, 0, 0.0544], ["In", "4i", 0.386, 0, 0.5716], ["N", "4i", 0.1206, 0, 0.9318]], "relaxed_in": "r²SCAN", "starting_structure": "a calculated one from the Alexandria database"}, "ground_state": {"method": "r²SCAN", "program": "our DFT code", "energy_above_hull_meV_per_atom": 58, "magnetic_order": "none"}, "notes_on_the_results": {"notes": ["The remaining notes are on the crystal's structure and ground state.", "The crystal lies 58 meV per atom above another structure of this formula, one from OQMD in space group Cmcm.", "Another structure of this formula, one from the Materials Project in space group Pm-3m, lies 25 meV per atom below the crystal."]}, "run_times": {"this_property": ["Our DFT code, r²SCAN single point with Bader charges (10 atoms, 576 k-points): 16 s on 16 vCPUs (AMD EPYC)."]}}